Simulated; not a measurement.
{"formula": "AgTeSe3", "space_group": "C2/m", "property": "Seebeck coefficient against doping and temperature", "of": {"carriers": "electrons"}, "method": {"name": "Boltzmann equation at a constant relaxation time, on r²SCAN's bands with spin–orbit coupling and without rVV10", "program": "The DFT code and BoltzTraP2 26.3.1", "known_error": "In our tests on six undoped semimetals at 300 K, it had the wrong sign in four, and missed the measured coefficients by 9 to 177 μV/K. In later tests with the DFT code on ScAs and WSi₂, whose bands overlap by over 1 eV, it had the right signs, and missed their small coefficients by up to 7 μV/K. In our tests on 18 doped crystals with gaps under 1 eV in r²SCAN, it missed 76 measured coefficients by 24 μV/K in the median, and nine in ten by under 100. Our checks add no k-points between the lines that a note describes, so a value can occasionally be off by several times what they show, above all where many bands cross near an edge, as in a supercell."}, "notes": ["Each mass is that of one parabolic band with as many electrons and the same conductivity or Seebeck coefficient. Those are of the electrons alone, and count the undoped crystal's own among them.", "The values without an axis are for grains of all orientations side by side. In so low a symmetry the axes are the conductivity's principal ones, which are found anew at each doping and temperature.", "While one sign of carrier conducts, the coefficient depends on how the relaxation time changes with energy, and not on its length. The second set of values has scattering in proportion to the density of states, which in doped crystals missed measurements by more, nearly always falling short, and sometimes had the wrong sign. Among undoped semimetals it had the measured sign in CoSi, NbP, NbAs, TaAs and ScAs, but on r²SCAN's bands not in Fe₂VAl.", "Doping only moves the Fermi level in the static crystal's bands, which is crude at 10²¹ per cm³. Phonon drag and polarons are left out, and whether the crystal can be so doped or so heated isn't calculated.", "The remaining notes are on the crystal's structure and ground state.", "r²SCAN+rVV10 puts Cu's and Ag's filled d levels too high, so such a compound's gap is typically 0.6 to 1.1 eV too narrow, and can close."], "caution": "Some of these results are doubtful; see the notes after them.", "structure": {"cell": {"a": 15.283, "b": 3.945, "c": 9.763, "beta": 120.17}, "sites": [["Ag", "4i", 0.1723, 0, 0.0653], ["Te", "4i", 0.134, 0, 0.5101], ["Se", "4i", 0.3438, 0, 0.687], ["Se", "4i", 0.3596, 0, 0.2853], ["Se", "4i", 0.4618, 0, 0.0834]], "relaxed_in": "r²SCAN+rVV10", "starting_structure": "a calculated one from the Alexandria database"}, "values": {"net_doping_per_cm3": [1e+18, 1e+19, 1e+20, 1e+21], "seebeck_coefficient_microvolt_per_K": {"300 K": [-18, -25, -67, -22], "600 K": [-35, -39, -66, -44], "900 K": [-40, -42, -59, -64]}, "seebeck_coefficient_with_scattering_by_density_of_states_microvolt_per_K": {"300 K": [-74, -74, -51, 32], "600 K": [-60, -60, -53, 25], "900 K": [-39, -40, -39, 12]}, "seebeck_coefficient_by_axis_microvolt_per_K": {"best conducting": {"300 K": [23, 14, -59, -17], "600 K": [6, 1, -42, -34], "900 K": [4, 2, -22, -48]}, "second": {"300 K": [-91, -92, -77, -22], "600 K": [-112, -111, -101, -46], "900 K": [-126, -125, -118, -71]}, "third": {"300 K": [-75, -76, -71, -47], "600 K": [-102, -102, -100, -79], "900 K": [-131, -132, -131, -112]}}, "conductivity_over_relaxation_time_1e18_per_ohm_m_s": {"300 K": [7.4, 7.5, 11, 45], "600 K": [12, 13, 14, 42], "900 K": [17, 17, 18, 40]}, "conductivity_over_relaxation_time_by_axis_1e18_per_ohm_m_s": {"best conducting": {"300 K": [14, 14, 17, 79], "600 K": [24, 24, 26, 72], "900 K": [34, 34, 34, 65]}, "second": {"300 K": [6.1, 6.4, 11, 37], "600 K": [9.8, 10, 13, 37], "900 K": [12, 13, 15, 36]}, "third": {"300 K": [2.3, 2.4, 4.0, 17], "600 K": [3.6, 3.7, 4.7, 17], "900 K": [4.8, 4.9, 5.7, 17]}}, "undoped_seebeck_coefficient_microvolt_per_K": {"300 K": -18, "600 K": -35, "900 K": -40}, "undoped_seebeck_coefficient_with_scattering_by_density_of_states_microvolt_per_K": {"300 K": -74, "600 K": -60, "900 K": -39}, "undoped_seebeck_coefficient_by_axis_microvolt_per_K": {"best conducting": {"300 K": 24, "600 K": 7, "900 K": 5}, "second": {"300 K": -91, "600 K": -112, "900 K": -126}, "third": {"300 K": -75, "600 K": -102, "900 K": -131}}, "undoped_conductivity_over_relaxation_time_1e18_per_ohm_m_s": {"300 K": 7.4, "600 K": 12, "900 K": 17}, "undoped_conductivity_over_relaxation_time_by_axis_1e18_per_ohm_m_s": {"best conducting": {"300 K": 14, "600 K": 24, "900 K": 34}, "second": {"300 K": 6.0, "600 K": 9.8, "900 K": 12}, "third": {"300 K": 2.3, "600 K": 3.6, "900 K": 4.8}}, "undoped_carriers_of_each_sign_per_cm3": {"300 K": 5e+19, "600 K": 1e+20, "900 K": 1.7e+20}, "fermi_level_above_the_conduction_band_bottom_eV": {"300 K": [0.05, 0.05, 0.1, 0.36], "600 K": [0.07, 0.07, 0.1, 0.34], "900 K": [0.07, 0.08, 0.1, 0.31]}, "conductivity_mass_in_electron_masses": {"300 K": [0.31, 0.31, 0.3, 0.63], "600 K": [0.34, 0.35, 0.36, 0.67], "900 K": [0.43, 0.43, 0.45, 0.73]}, "seebeck_mass_in_electron_masses": {"300 K": [0.78, 0.78, 0.73, 0.74], "600 K": [0.73, 0.72, 0.71, 0.75], "900 K": [0.74, 0.74, 0.74, 0.79]}, "highest_power_factor_over_relaxation_time_1e10_W_per_m_K2_s": {"300 K": 5.7, "600 K": 12, "900 K": 17}, "doping_at_that_power_factor_per_cm3": {"300 K": 2e+20, "600 K": 3e+20, "900 K": 7e+20}, "seebeck_coefficient_at_that_power_factor_microvolt_per_K": {"300 K": -63, "600 K": -72, "900 K": -74}, "overlap_of_these_bands_eV": 0.09}, "ground_state": {"method": "r²SCAN+rVV10", "program": "dft", "energy_above_hull_meV_per_atom": 76, "magnetic_order": "none"}, "notes_on_the_results": {"notes": ["The undoped crystal's own electrons and holes change the coefficient by 10 μV/K or more up to 10²⁰ per cm³ at 300 K, up to 10²⁰ at 600 K and up to 10²⁰ at 900 K, and the second set's often at heavier doping and lower temperature too. Those values hang on the overlap, and on giving electrons and holes the same relaxation time. r²SCAN can close a real gap. HSE06 gives these bands a gap of 0.16 eV.", "The bands have an overlap of 0.09 eV, against an overlap of 0.14 eV without spin–orbit coupling. A narrow gap or an overlap can change much with the method, and these results with it.", "Within 0.3 eV of their bottom, the conduction bands have minima at a point near k = (0.42, 0.01, 0.25) (2 valleys), at the zone-boundary point k = (1, 0, −0.5) (one valley, 0.07 eV higher) and at a point near k = (0, 0.23, 0.5) (2 valleys, 0.26 eV higher). Here k is in the reciprocal axes of the conventional cell. Valleys with a barrier of under 15 meV between them count as one. Where two bands cross, the interpolation can make the crossing look like a valley.", "The sums count the calculated bands' states within 1.2 eV of the band edges, with BoltzTraP2's limit on the Fermi function's argument (fd._FD_XMAX) set to 60. For the second set, our script finds the mean squared velocity at each energy in bins of 0.005 meV, on up to eight randomly shifted k-meshes.", "BoltzTraP2 interpolated the bands from 2,939 k-points that symmetry leaves distinct, and misses further points near the edges by about 1 meV. The crystal's lattice planes lie up to 8.4 Å apart, so each k-point near a band edge was put on a line of 16 across the zone, at right angles to those planes. As a check, the sums were repeated with lines of half as many, and with a Fourier series that is smoother from one line to the next, and on a coarser mesh of the interpolated bands, each time with other random shifts. That changes the given tables of Seebeck coefficients and conductivities by 3% or less, with a coefficient's size taken as at least 86 μV/K and at most 500.", "If the real crystal has a gap, even HSE06 may leave it too narrow or closed, since the structure was relaxed without one, which can move the bonds that set it.", "The undoped values hang on the overlap, and the coefficient above all on the assumption that electrons and holes have the same relaxation time.", "The highest power factor is sought among the dopings of 10¹⁷ to 10²¹ per cm³ that give the coefficient the carriers' own sign, and leave the Fermi level within 0.5 eV of the overlap. At 300, 600 and 900 K its coefficient is under 100 μV/K in size, so the carriers' own conduction of heat would leave a poor thermoelectric.", "The remaining notes are on the crystal's structure and ground state.", "The crystal's relaxation began in space group P-1 with 10 atoms in the primitive cell, and ended within 0.03 Å of the higher symmetry of space group C2/m."]}, "run_times": {"this_property": ["r²SCAN single point (10 atoms, 36 k-points): 17 s on 4 vCPUs (Intel Xeon).", "r²SCAN single point (10 atoms, 420 k-points): 18 s on 16 vCPUs (AMD EPYC).", "r²SCAN single point with band energies, 3 runs (10 atoms, 180 k-points): from 17 s (bands at 22 k-points) to 29 s (bands at 517 k-points) on 16 vCPUs (Intel Xeon), summing to 64 s.", "r²SCAN+SOC single point with band energies, 5 runs (10 atoms, 240 k-points): from 38 s (bands at 82 k-points) to 2.5 min (bands at 121 k-points) on 16 vCPUs, summing to 7.9 min.", "r²SCAN+SOC single point with band energies, 11 runs (10 atoms, 240 k-points): from 93 s (bands at 216 k-points) to 4.2 min (bands at 217 k-points) on 16 vCPUs (Intel Xeon), summing to 29 min.", "BoltzTraP2, band interpolation and Boltzmann transport, 4 runs (10 atoms, 8 bands): from 29 s (1,471 irreducible k-points) to 84 s (2,939 irreducible k-points) on 4 vCPUs (AMD EPYC), summing to 4.0 min.", "BoltzTraP2, band interpolation and search for valleys (10 atoms, 8 bands, 562 irreducible k-points): 6 s on 4 vCPUs (AMD EPYC).", "Together these used 10 vCPU-hours."]}}